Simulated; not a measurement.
{"formula": "Cs3KSe2", "space_group": "P-4m2", "property": "relaxed structure and formation energy", "method": {"name": "r²SCAN+rVV10", "program": "dft"}, "notes": ["A learned potential took the relaxation's first steps, and DFT finished it. No distortion of lower symmetry was looked for, except any that an order of spins or orbitals brings, so the crystal may be unstable against one.", "The hull is built from a list of measured and predicted phases of these elements, in the same method. Most of those were relaxed by a learned potential and then loosely by DFT, which in a few left the potential's cell as it was.", "A label such as Cs1 counts that element's sites, in the structure's order.", "The formation energy is relative to bcc Cs, bcc K and trigonal Se.", "Our list of phases has no other structure of this formula, so none was compared.", "The gap in r²SCAN+rVV10 is typically 20 to 30% too narrow, by our tests."], "structure": {"cell": {"a": 5.802, "c": 8.196}, "sites": [["Cs", "1a", 0, 0, 0], ["Cs", "1b", 0.5, 0.5, 0], ["Cs", "1c", 0.5, 0.5, 0.5], ["K", "1d", 0, 0, 0.5], ["Se", "2g", 0, 0.5, 0.261]], "relaxed_in": "r²SCAN+rVV10", "before_relaxation": {"source": "a calculated one from the Open Quantum Materials Database", "space_group": "P-4m2", "cell": {"a": 5.889, "c": 8.336}, "sites": [["Cs", "1a", 0, 0, 0], ["Cs", "1b", 0.5, 0.5, 0], ["Cs", "1c", 0.5, 0.5, 0.5], ["K", "1d", 0, 0, 0.5], ["Se", "2g", 0, 0.5, 0.2616]]}}, "values": {"formation_energy_eV_per_atom": -1.275, "energy_above_hull_meV_per_atom": 54, "cohesive_energy_eV_per_atom": 2.72, "band_gap_eV": 1.96, "gap_is_direct": false, "least_direct_gap_eV": 2.09, "density_g_per_cm3": 3.59, "volume_Å3_per_atom": 45.99, "magnetic_order": "none", "dimensions_of_bonding": 3, "is_polar": false, "nearest_neighbours_Å": {"Cs–Se": 3.5, "K–Se": 3.5}, "neighbours": {"Cs1": "4 Se at 3.60 Å [CsSe₄ tetrahedron]", "Cs2": "4 Se at 3.60 Å [CsSe₄ tetrahedron]", "Cs3": "4 Se at 3.50 Å [CsSe₄ tetrahedron]", "K": "4 Se at 3.50 Å [KSe₄ tetrahedron]", "Se": "6 Cs (2 at 3.50 and 4 at 3.60 Å) and 2 K at 3.50 Å [SeCs₆K₂ cube]"}, "lowest_mixture_of_other_formulas": [{"formula": "Cs2Se", "space_group": "Pnma", "share_of_atoms": 0.5, "formation_energy_eV_per_atom": -1.319, "structure_is_from": "the Materials Project"}, {"formula": "CsKSe", "space_group": "Pnma", "share_of_atoms": 0.5, "formation_energy_eV_per_atom": -1.339, "structure_is_from": "OQMD"}], "energy_above_that_mixture_meV_per_atom": 54}, "notes_on_the_results": {"notes": ["The relaxed crystal is itself among the listed phases, one from OQMD.", "No moments survive from a start with parallel spins.", "The band gap is indirect, from M to Γ. The least direct gap lies at Γ."], "on_the_method": {"known_error": "On compounds with a large volume per atom in our tests, it missed measured formation enthalpies by 0.06 eV per atom and volumes by 1.7% on average. Its competing phases and elements may have used any of our builds. Put on one zero, their energies agreed within 0.13 meV per atom in nine of ten, but about one magnetic run in fifty ended in another state."}}, "run_times": {"relaxation_and_ground_state": ["The learned potential PET-MAD, first guess at the structure, which DFT may not use (6 atoms): 10 s on 4 vCPUs (AMD EPYC).", "r²SCAN+rVV10 single point (6 atoms, 36 k-points, spin-polarised): 9 s on 4 vCPUs (Intel Xeon).", "r²SCAN+rVV10 relaxation (6 atoms, 36 k-points, 6 steps): 16 s on 4 vCPUs (Intel Xeon).", "r²SCAN+rVV10 relaxation (6 atoms, 150 k-points, 2 steps): 7 s on 16 vCPUs (Intel Xeon).", "r²SCAN+rVV10 single point with band energies, 3 runs (6 atoms, 36 k-points): from 10 s (bands at 12 k-points) to 18 s (bands at 65 k-points) on 4 vCPUs (Intel Xeon), summing to 40 s.", "Together these used 6.9 vCPU-minutes."]}}